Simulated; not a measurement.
{"formula": "LiBr7", "space_group": "P-1", "property": "orbital make-up of the electronic states", "method": {"name": "r²SCAN+rVV10, with Löwdin's projections of the states", "program": "our DFT code", "known_error": "In our tests on 61 crystals, our DFT code and VASP agreed within 0.05 eV on a centre and 1 point on a share nine times in ten, but another choice of orbitals often changes a share by 10 to 60% of itself, and typically moves a centre by 0.1 eV, or by 0.3 for an early metal's d and 0.7 for a metal's p."}, "notes": ["Our DFT code projects the states on free atoms' orbitals, made orthogonal by Löwdin's method, and our own script averages over energy, so counts and shares are approximate.", "A shell's centre is the mean energy of the middle 80% of its filled states, over all its element's atoms, and its marks are the means around their 10% and 90% points. Its count includes its share of the bonds, so a formally empty shell has one too.", "Energies are from the valence-band top, and states are counted down to −17 eV. A shell may have gaps between its marks, so its centre is a mean and needn't be a level. Weight in a distant band can pull a mark far out, and the centre too.", "The shares of the highest filled and the lowest empty state are means over any states that are degenerate with them. Those within 0.3 eV can differ, since a flatter band nearby can outweigh that state.", "The rest of the states lies in shells that aren't named, such as most elements' outer s, or in no orbital, as between the atoms. Most metals' empty p shells aren't projected on, so their neighbours' counts and shares take in part of that weight.", "These states are calculated without spin–orbit coupling, which would split Br 4p.", "The remaining notes are on the crystal's structure and ground state.", "The gap of a halide in r²SCAN+rVV10 is typically 25 to 35% too narrow, by our tests."], "caution": "The crystal's structure or ground state is in some doubt; see the notes after the results.", "structure": {"cell": {"a": 8.337, "b": 7.559, "c": 8.612, "alpha": 96.98, "beta": 101.01, "gamma": 66.23}, "sites": [["Li", "2i", 0.2066, 0.4757, 0.1486], ["Br", "2i", 0.0648, 0.2256, 0.9684], ["Br", "2i", 0.0973, 0.2384, 0.2659], ["Br", "2i", 0.1454, 0.2483, 0.573], ["Br", "2i", 0.1739, 0.7377, 0.4177], ["Br", "2i", 0.464, 0.7588, 0.8181], ["Br", "2i", 0.4638, 0.7526, 1.0969], ["Br", "2i", 0.5304, 0.2552, 0.5796]], "relaxed_in": "r²SCAN+rVV10", "starting_structure": "a calculated one from the Open Quantum Materials Database"}, "values": {"filled_shells": {"Br 4p": {"electrons_per_atom": 5.1, "centre_eV": -2.08, "lower_mark_eV": -4.8, "upper_mark_eV": -0.5}}, "shares_within_0.3_eV_of_the_valence_band_top_percent": {"Br 4p": 99, "the rest": 1}, "shares_within_0.3_eV_of_the_conduction_band_bottom_percent": {"Br 4p": 94, "the rest": 6}, "shares_of_the_highest_filled_state_percent": {"Br 4p": 100}, "shares_of_the_lowest_empty_state_percent": {"Br 4p": 94, "the rest": 6}}, "ground_state": {"method": "r²SCAN+rVV10", "program": "our DFT code", "energy_above_hull_meV_per_atom": 38, "magnetic_order": "none"}, "notes_on_the_results": {"notes": ["The remaining notes are on the crystal's structure and ground state.", "The crystal's relaxation moved far from the starting structure."]}, "run_times": {"this_property": ["Our DFT code, r²SCAN+rVV10 single point with density of states (16 atoms, 48 k-points, 448-point k-mesh for the density of states): 99 s on 16 vCPUs (Intel Xeon)."]}}